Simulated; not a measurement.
{"formula": "AgPdS4", "space_group": "P2/c", "property": "band gap", "method": {"name": "HSE06, without phonons or spin–orbit coupling", "program": "dft", "known_error": "In our tests HSE06 closed several narrow gaps, of up to 0.3 eV, and an optical one of 0.75 eV. A zero can also be false where the real crystal has a lower symmetry."}, "notes": ["The calculation keeps the crystal's symmetry, so it could miss a gap that needs orbitals or charges to order, or atoms to pair."], "values": {"band_gap_eV": 0.0}, "structure": {"cell": {"a": 7.89, "b": 4.051, "c": 8.618, "beta": 119.47}, "sites": [["Ag", "2e", 0, 0.0692, 0.25], ["Pd", "2b", 0.5, 0.5, 0], ["S", "4g", 0.2255, 0.3962, 0.7228], ["S", "4g", 0.2961, 0.1564, 0.5523]], "relaxed_in": "r²SCAN", "starting_structure": "a calculated one from the Alexandria database"}, "ground_state": {"method": "r²SCAN", "program": "dft", "energy_above_hull_meV_per_atom": 82, "band_gap_eV": 0.0, "magnetic_order": "none"}, "run_times": {"this_property": ["HSE06 single point with band energies (12 atoms, 64 k-points, bands at 8 k-points): 74 s on 16 vCPUs (Intel Xeon).", "HSE06 single point (12 atoms, 64 k-points): 15 s on 16 vCPUs (AMD EPYC).", "Together these used 24 vCPU-minutes."]}}